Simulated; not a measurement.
{"material": "amorphous SiO₂/largely crystalline HfO₂ with an oxide layer of 75% Gd and 25% Ra", "family": "dipole layers between amorphous silica and largely crystalline hafnia", "design": {"dopant": "Gd", "codopant": "Ra", "share": 25}, "added_cations_1e14_per_cm2": {"Gd": 5.44, "Ra": 1.81}, "method": "Learned potentials made this structure. NEP89 quenched the two films, and PET-MAD relaxed them, and then, with every mass set to 25 u, melted the middle of the stack at 5000 K, held it at 3200 K for 4.5 ps, cooled it to 1400 K in 9 ps and then to 100 K, and relaxed it. r²SCAN in VASP at 420 eV (PAW, Γ point, dipole correction) then relaxed it for up to 12 steps, towards 0.12 eV/Å. Atoms tagged 0 stayed where the potentials put them, and those tagged 2 moved as one body. A threshold shift is the vacuum step of a blank, which is the same stack with a layer of HfO₂, less this stack's. The learned potential is poor for open 4f shells, so it melted Y in place of Gd, and only the DFT relaxation tells the two apart. There Gd is trivalent, with its 4f electrons held in the core, so their levels are left out of the gap. Our DFT code has no PAW file of Eu, Gd or Yb with 4f in the core, so VASP calculated these cells. The undoped ones are our DFT code's.", "check_against_measurements": "This method missed its check: for six elements, differences between mean shifts were 0.32 V off, where 0.25 was allowed and predicting no change gives 0.44. That supports a large change's direction, and not its size. The other quantities are unchecked. Measured with Gd alone, in other stacks: about −0.35 V from a cap of unknown dose, though +0.11 V without the gate's silicon overlayer (Caraveo-Frescas et al., Applied Physics Letters, 2012). No measured shift was compared for Ra.", "limits": "There is no silicon channel, gate metal or fixed charge, and the layer was put at the interface by hand. The potentials have no explicit long-range electrostatics. PET-MAD's energies favour large dipoles more than r²SCAN's do, so it probably exaggerates differences between layers. The slab's free faces can set its gap. The melt's height is fixed by an assumed volume for each oxide, which the added thickness mostly repeats.", "note": "This is one small glass. Its step scatters from glass to glass by 0.6 to 1.2 V, depending on the layer, so only the mean of many is a prediction. A state's shares are of its weight inside VASP's PAW spheres, and another division would give other shares.", "zero_of_the_shifts": "The blank only adds HfO₂ to HfO₂, which should shift nothing, yet its vacuum step lies 0.26 ± 0.05 V from that of the stack with no layer, for an unknown cause. So the zero of these shifts is unsure by about that much, and those from the blank were mostly more negative than the measured ones.", "threshold_shift_of_all_cells_V": {"mean": -0.665, "standard_error": 0.073, "cells": 128, "mean_from_the_stack_with_no_layer": -0.4}, "r2SCAN": {"vacuum_step_hafnia_less_silica_eV": -1.133, "slab_gap_eV": 4.156, "highest_filled_state_shares": {"O": 0.94, "Si": 0.0, "Hf": 0.06, "Ra": 0.0, "Gd": 0.0}, "lowest_empty_state_shares": {"O": 0.2, "Si": 0.01, "Hf": 0.62, "Ra": 0.02, "Gd": 0.16}, "threshold_shift_V": -0.544, "largest_force_left_eV_per_angstrom": 0.294, "dopants": {"Gd": {"effective_coordination_number": 5.19, "oxygen_bond_angstrom": 2.291, "share_of_its_oxygens_on_Si": 0.6, "share_of_its_oxygens_on_Hf": 0.52}, "Ra": {"effective_coordination_number": 5.91, "oxygen_bond_angstrom": 2.82, "share_of_its_oxygens_on_Si": 0.07, "share_of_its_oxygens_on_Hf": 0.93}}, "Si_O_Si_bridges": 41, "oxygens_on_one_Si": 14, "O_O_bonds": 0}, "structure_from_the_learned_potentials": {"cell_angstrom": [10.5, 10.5, 29.0], "elements": "O O O O Si O O Si Si Si O O Si O O O O Si Si O O O O O Si Si O Si O O O O O Si Si Si O Si Si Si Si O O O O O O Si O O O O O O O O O O Si Si Si O O Si O O Si O O O Si O O O Hf O O Hf O O O Hf O O Hf O Hf Hf O O O O Hf Hf Hf O O O Hf Hf O O O O O O O Hf Hf Hf Hf O O Hf Hf O O O O Hf O O Hf Hf O Hf O Hf O O O Hf O O O O O O Hf O O O O O O Ra Gd O Gd O Gd Gd O O O O Gd Gd O O Ra O O", "tags": "0100101111100111011011101001101010000000011100100110101000010000011011102121121212222122211211122112222222111111122211111211211212121212222212111111111111111111111", "positions_angstrom": [[6.782, 2.084, 7.254], [0.858, 6.268, 10.361], [2.41, 1.189, 8.052], [6.141, 0.869, 5.015], [0.925, 6.246, 11.971], [6.708, 7.78, 6.283], [6.845, 7.414, 10.426], [0.016, 0.69, 11.202], [10.324, 5.28, 9.518], [9.144, 5.798, 13.774], [0.221, 3.8, 10.077], [4.824, 8.987, 5.136], [7.979, 6.825, 6.701], [2.422, 2.749, 11.349], [4.72, 6.147, 9.646], [2.018, 7.221, 12.627], [10.348, 5.186, 7.936], [2.6, 0.264, 9.42], [8.324, 7.351, 9.654], [9.706, 1.882, 7.657], [1.417, 0.58, 10.479], [8.857, 4.344, 13.119], [8.872, 5.83, 9.96], [5.014, 4.557, 7.452], [5.386, 0.744, 10.896], [10.426, 5.354, 6.321], [1.465, 5.712, 5.869], [0.967, 3.38, 11.437], [2.289, 9.252, 8.969], [2.702, 5.34, 8.147], [0.034, 2.151, 12.041], [10.083, 3.88, 5.765], [9.175, 8.804, 14.507], [9.359, 0.531, 8.491], [7.016, 2.098, 5.642], [4.957, 0.007, 5.743], [5.346, 5.989, 5.193], [6.513, 0.741, 8.111], [1.21, 9.049, 7.775], [5.143, 7.518, 5.803], [9.977, 2.309, 6.11], [9.059, 8.51, 10.468], [8.14, 0.686, 14.137], [1.04, 4.672, 12.429], [9.336, 6.486, 5.826], [7.905, 10.429, 8.13], [3.963, 0.262, 10.26], [2.366, 6.455, 7.02], [0.948, 1.643, 5.776], [5.03, 2.099, 11.761], [6.2, 1.227, 9.593], [7.331, 5.355, 6.89], [10.22, 10.088, 12.326], [8.602, 1.874, 5.302], [4.121, 3.696, 9.841], [1.222, 7.476, 7.565], [6.362, 3.542, 5.241], [3.753, 7.246, 6.666], [2.174, 0.802, 6.456], [5.658, 6.376, 10.97], [5.979, 4.816, 6.171], [10.334, 9.829, 8.05], [5.356, 10.391, 7.34], [4.13, 4.898, 8.768], [1.809, 9.721, 6.427], [4.886, 7.118, 12.224], [3.959, 3.272, 11.4], [3.577, 0.885, 5.635], [9.364, 0.849, 10.089], [6.302, 5.018, 11.519], [9.003, 10.257, 15.205], [8.545, 7.534, 8.021], [7.567, 5.606, 22.159], [7.294, 2.253, 17.804], [2.315, 6.725, 22.455], [2.518, 6.861, 20.26], [9.14, 3.872, 18.994], [9.317, 1.474, 22.457], [7.219, 7.675, 18.036], [7.565, 8.132, 21.967], [7.812, 3.15, 15.227], [4.065, 4.142, 23.555], [4.057, 2.885, 21.972], [5.816, 8.098, 23.918], [2.315, 1.477, 22.457], [10.081, 5.722, 15.092], [5.817, 6.724, 22.45], [4.065, 9.391, 23.553], [2.318, 5.291, 23.985], [5.083, 5.531, 14.817], [9.228, 1.64, 20.353], [0.562, 8.132, 21.969], [0.67, 6.742, 19.443], [1.735, 10.475, 19.033], [3.805, 9.108, 16.493], [5.819, 5.29, 23.979], [0.564, 2.883, 21.974], [3.512, 9.75, 19.397], [3.855, 6.994, 13.934], [5.817, 1.474, 22.455], [9.316, 2.847, 23.927], [2.313, 8.099, 23.925], [5.816, 0.038, 23.982], [2.317, 0.04, 23.983], [4.065, 0.36, 22.163], [7.565, 2.882, 21.971], [4.178, 7.607, 17.771], [8.48, 3.661, 17.061], [7.435, 2.702, 19.878], [3.491, 3.704, 14.678], [4.118, 7.925, 19.751], [5.053, 8.176, 15.081], [10.495, 0.517, 15.236], [0.566, 9.387, 23.554], [7.566, 9.387, 23.552], [9.317, 0.037, 23.984], [2.044, 1.621, 20.268], [5.119, 10.463, 16.673], [6.46, 4.404, 19.677], [0.343, 2.907, 19.829], [7.453, 5.297, 17.274], [7.566, 0.357, 22.165], [1.393, 1.75, 16.301], [7.438, 6.126, 19.246], [9.315, 8.095, 23.921], [1.11, 5.099, 16.226], [1.206, 4.637, 19.48], [7.568, 4.14, 23.552], [5.927, 1.57, 20.312], [9.315, 5.29, 23.981], [2.493, 5.584, 14.902], [0.566, 4.139, 23.558], [0.581, 1.631, 18.211], [5.815, 2.85, 23.923], [10.379, 3.31, 16.171], [0.566, 0.356, 22.164], [0.568, 5.604, 22.165], [2.315, 2.849, 23.929], [9.318, 6.723, 22.452], [4.057, 8.134, 21.969], [9.238, 6.646, 20.12], [4.065, 5.608, 22.164], [2.583, 8.533, 14.887], [5.82, 6.938, 20.266], [0.857, 6.511, 17.519], [8.299, 9.682, 19.256], [8.005, 9.126, 12.204], [8.222, 10.308, 16.588], [9.588, 2.508, 14.093], [6.256, 10.232, 11.764], [6.59, 6.956, 16.024], [6.455, 4.333, 13.527], [10.019, 6.796, 12.728], [5.14, 2.708, 14.835], [0.577, 8.876, 19.159], [7.674, 6.385, 14.116], [0.754, 8.723, 13.778], [6.517, 1.291, 15.856], [3.994, 4.226, 12.721], [2.296, 0.063, 17.036], [3.939, 3.646, 19.431], [1.959, 2.398, 14.453], [2.53, 3.522, 16.689]]}, "structure_after_r2SCAN": {"cell_angstrom": [10.5, 10.5, 29.0], "elements": "O O O O Si O O Si Si Si O O Si O O O O Si Si O O O O O Si Si O Si O O O O O Si Si Si O Si Si Si Si O O O O O O Si O O O O O O O O O O Si Si Si O O Si O O Si O O O Si O O O Hf O O Hf O O O Hf O O Hf O Hf Hf O O O O Hf Hf Hf O O O Hf Hf O O O O O O O Hf Hf Hf Hf O O Hf Hf O O O O Hf O O Hf Hf O Hf O Hf O O O Hf O O O O O O Hf O O O O O O Ra Gd O Gd O Gd Gd O O O O Gd Gd O O Ra O O", "tags": "0100101111100111011011101001101010000000011100100110101000010000011011102121121212222122211211122112222222111111122211111211211212121212222212111111111111111111111", "positions_angstrom": [[6.782, 2.084, 7.254], [0.785, 6.306, 10.352], [2.41, 1.189, 8.052], [6.141, 0.869, 5.015], [0.88, 6.276, 11.963], [6.708, 7.78, 6.283], [6.805, 7.44, 10.406], [-0.027, 0.695, 11.189], [10.276, 5.294, 9.513], [9.009, 5.888, 13.742], [0.192, 3.82, 10.05], [4.824, 8.987, 5.136], [7.979, 6.825, 6.701], [2.396, 2.758, 11.283], [4.665, 6.199, 9.594], [1.962, 7.279, 12.596], [10.348, 5.186, 7.936], [2.574, 0.268, 9.424], [8.293, 7.359, 9.647], [9.706, 1.882, 7.657], [1.372, 0.563, 10.46], [8.749, 4.474, 13.014], [8.813, 5.828, 9.94], [5.014, 4.557, 7.452], [5.348, 0.771, 10.899], [10.426, 5.354, 6.321], [1.465, 5.712, 5.869], [0.948, 3.398, 11.4], [2.297, 9.252, 8.962], [2.702, 5.34, 8.147], [0.008, 2.174, 11.975], [10.083, 3.88, 5.765], [8.956, 8.853, 14.463], [9.359, 0.531, 8.491], [7.016, 2.098, 5.642], [4.957, 0.007, 5.743], [5.346, 5.989, 5.193], [6.513, 0.741, 8.111], [1.21, 9.049, 7.775], [5.143, 7.518, 5.803], [9.977, 2.309, 6.11], [9.022, 8.511, 10.472], [7.964, 0.75, 14.008], [1.01, 4.693, 12.398], [9.336, 6.486, 5.826], [7.905, 10.429, 8.13], [3.92, 0.304, 10.274], [2.366, 6.455, 7.02], [0.948, 1.643, 5.776], [5.002, 2.136, 11.757], [6.179, 1.22, 9.592], [7.331, 5.355, 6.89], [10.152, 10.12, 12.32], [8.602, 1.874, 5.302], [4.126, 3.692, 9.816], [1.222, 7.476, 7.565], [6.362, 3.542, 5.241], [3.753, 7.246, 6.666], [2.174, 0.802, 6.456], [5.585, 6.425, 10.929], [5.979, 4.816, 6.171], [10.334, 9.829, 8.05], [5.356, 10.391, 7.34], [4.13, 4.898, 8.768], [1.809, 9.721, 6.427], [4.834, 7.165, 12.191], [3.927, 3.296, 11.373], [3.577, 0.885, 5.635], [9.335, 0.872, 10.07], [6.191, 5.026, 11.406], [8.79, 10.332, 15.112], [8.545, 7.534, 8.021], [7.398, 5.75, 21.849], [7.161, 2.395, 17.553], [2.146, 6.869, 22.146], [2.333, 6.928, 19.96], [8.896, 4.068, 18.769], [9.148, 1.618, 22.147], [7.152, 7.792, 17.944], [7.396, 8.276, 21.657], [7.594, 3.282, 15.021], [3.896, 4.285, 23.246], [3.888, 3.029, 21.663], [5.646, 8.242, 23.609], [2.146, 1.62, 22.147], [9.815, 5.772, 15.151], [5.648, 6.868, 22.141], [3.895, 9.534, 23.244], [2.149, 5.435, 23.676], [4.873, 5.749, 14.779], [9.07, 1.825, 20.07], [0.393, 8.276, 21.66], [0.48, 7.014, 19.168], [1.538, 10.629, 18.78], [3.634, 9.256, 16.472], [5.649, 5.434, 23.669], [0.394, 3.026, 21.665], [3.279, 9.677, 18.869], [3.738, 7.171, 13.897], [5.647, 1.618, 22.146], [9.147, 2.99, 23.617], [2.144, 8.242, 23.615], [5.646, 0.182, 23.672], [2.147, 0.184, 23.673], [3.896, 0.503, 21.854], [7.396, 3.026, 21.662], [4.235, 7.6, 17.515], [8.282, 3.843, 16.811], [7.244, 2.824, 19.592], [3.219, 3.846, 14.592], [3.964, 7.935, 19.459], [4.914, 8.449, 14.927], [10.28, 0.586, 15.159], [0.396, 9.531, 23.244], [7.397, 9.53, 23.242], [9.147, 0.181, 23.674], [1.89, 1.762, 19.989], [4.861, 10.675, 16.595], [6.255, 4.503, 19.448], [0.148, 3.065, 19.516], [7.214, 5.438, 17.068], [7.397, 0.501, 21.855], [1.174, 1.861, 16.102], [7.312, 6.186, 19.046], [9.146, 8.239, 23.612], [0.922, 5.227, 16.288], [0.931, 4.783, 18.816], [7.398, 4.284, 23.242], [5.762, 1.668, 20.033], [9.145, 5.433, 23.671], [2.252, 5.702, 14.906], [0.397, 4.282, 23.249], [0.371, 1.732, 18.006], [5.645, 2.993, 23.614], [10.183, 3.39, 16.021], [0.397, 0.499, 21.854], [0.398, 5.748, 21.856], [2.145, 2.993, 23.619], [9.148, 6.867, 22.142], [3.888, 8.278, 21.66], [9.104, 6.778, 19.892], [3.895, 5.752, 21.854], [2.452, 8.627, 14.889], [5.654, 7.022, 20.015], [0.704, 6.911, 17.253], [8.061, 9.841, 19.139], [7.869, 9.026, 12.229], [7.958, 10.363, 16.458], [9.397, 2.57, 13.924], [6.158, 10.232, 11.783], [6.472, 7.264, 15.93], [6.241, 4.511, 13.493], [9.997, 6.832, 12.752], [4.894, 2.936, 14.853], [0.361, 9.076, 18.963], [7.54, 6.57, 13.929], [0.594, 8.729, 13.818], [6.3, 1.398, 15.672], [3.891, 4.288, 12.66], [2.077, 0.206, 16.818], [3.766, 3.775, 19.122], [1.781, 2.483, 14.283], [2.326, 3.59, 16.546]]}, "run_times": ["melt and quench of 2 cells with the learned potential PET-MAD, 64 runs (163 atoms): 2,218 to 5,334 s each on 4 vCPUs (AMD EPYC, Intel Xeon).", "r²SCAN relaxation in VASP, 128 runs (163 atoms): 1,166 to 4,806 s each on 16 vCPUs (AMD EPYC, Intel Xeon).", "HSE06 single point in VASP, 4 runs (163 atoms): 1,309 to 2,585 s each on 16 vCPUs (AMD EPYC, Intel Xeon)."]}